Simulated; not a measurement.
{"formula": "Sr6MgSi2", "space_group": "Immm", "property": "orbital make-up of the electronic states", "method": {"name": "r²SCAN, with Löwdin's projections of the states", "program": "our DFT code", "known_error": "In our tests on 61 crystals, our DFT code and VASP agreed within 0.05 eV on a centre and 1 point on a share nine times in ten, but another choice of orbitals often changes a share by 10 to 60% of itself, and typically moves a centre by 0.1 eV, or by 0.3 for an early metal's d and 0.7 for a metal's p."}, "notes": ["Our DFT code projects the states on free atoms' orbitals, made orthogonal by Löwdin's method, and our own script averages over energy, so counts and shares are approximate."], "caution": "Some of these results are doubtful; see the notes after them.", "structure": {"cell": {"a": 10.73, "b": 10.97, "c": 11.589}, "sites": [["Sr", "8l", 0, 0.3136, 0.3229], ["Sr", "8m", 0.2069, 0, 0.236], ["Sr", "8n", 0.1808, 0.2868, 0], ["Mg", "2a", 0, 0, 0], ["Mg", "2c", 0.5, 0.5, 0], ["Si", "4e", 0.3699, 0, 0], ["Si", "4j", 0.5, 0, 0.3932]], "relaxed_in": "r²SCAN", "starting_structure": "a calculated one from the Alexandria database"}, "values": {"filled_shells": null, "shares_at_the_fermi_level_percent": null}, "ground_state": {"method": "r²SCAN", "program": "our DFT code", "energy_above_hull_meV_per_atom": 69, "magnetic_order": "ferrimagnetic"}, "notes_on_the_results": {"notes": ["A run for this analysis departs from the ground state's: a moment differs by 0.30 μB. So one of the two isn't converged, or they are in different states. For that reason its figures, which follow, don't count as the crystal's values. Filled states per atom, of the shells that this analysis covers, with their centre, and in brackets their mean energies around the 10% and the 90% mark: Si 3p, 4.0 electrons at −1.51 eV (−3.27 to −0.39). Energies are from the Fermi level, and states are counted down to −17 eV. A shell may have gaps between its marks, and a little weight in a distant band can pull either one far out.", "A run for this analysis departs from the ground state's: a moment differs by 0.30 μB. So one of the two isn't converged, or they are in different states. For that reason its figures, which follow, don't count as the crystal's values. States at the Fermi level, per eV and per atom of each element: Sr 4d 0.371 and Si 3p 0.175. So the states there are 68% Sr 4d, 11% Si 3p and 22% in other orbitals. The d shell of Sr is wide enough to take in part of its neighbours' states, so its share can be too high. All the states, of both spins, per eV and atom: 0.366 at the Fermi level. Below it they average 0.744 over 0.3 eV and 0.727 over 1.5 eV, and above it 1.095 and 0.696. Averaged over about 0.1 eV, the curve that gives those means has 0.869 at its own Fermi level, so the figures at the Fermi level depend much on how the states are smeared and sampled. Within 1.5 eV of the Fermi level, and averaged over about 0.1 eV, that density is highest (1.19) at +0.15 eV, and stays above half of that from −1.13 to +0.33 eV. It is lowest (0.28) at +0.50 eV.", "The remaining notes are on the crystal's structure and ground state.", "DFT often gives a metal weak moments that the real one lacks, so this one's may not be real.", "In its magnetic order, a distortion shifts atoms by up to 0.03 Å, which is averaged out in the structure that is given."]}, "run_times": {"this_property": ["Our DFT code, r²SCAN single point with density of states, 4 runs (72 atoms, 192-point k-mesh for the density of states, spin-polarised): from 70 min to 2.6 h (both of those: 108 k-points) on 32 vCPUs, summing to 6.9 h.", "Our DFT code, r²SCAN single point with density of states, with its SCF unconverged, 8 runs (72 atoms, 192-point k-mesh for the density of states, spin-polarised): from 41 min to 3.5 h (both of those: 108 k-points) on 32 vCPUs, summing to 13 h.", "Our DFT code, r²SCAN single point with density of states, out of memory, 4 runs (72 atoms, 192-point k-mesh for the density of states, spin-polarised): from 4 s (108 k-points) to 7 s (48 k-points) on 32 vCPUs, summing to 21 s.", "Together these used 646 vCPU-hours.", "Of these, the runs added for the analysis of the shells (methods run: r²SCAN) used 288 vCPU-hours.", "Of these, the runs added for the analysis of the Fermi level (methods run: r²SCAN) used 359 vCPU-hours.", "A calculation may also rest on runs that weren't added for it."]}}